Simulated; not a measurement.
{"fragment": "cyclo[C(CH2)CHCHCHCH]", "formula": "C6H6", "face": "Ir(211)", "about": "Part of a network of reactions for the thermal atomic layer deposition of Ir on itself. The slab was cut from the crystal at rev-vdW-DF2's lattice (a = 3.859 Å), and is 8.5 Å thick, with its lowest 50% of atoms held. It has (111) terraces three atoms wide, between (100) steps. In rev-vdW-DF2's tests of this slab with Cl, CO and an adatom, a finer k-mesh than the energies' moved an energy of adsorption by up to 0.008 eV (0.4%), a wider cell (where the site was the same) by 0.009 eV (0.5%), and more held layers by 0.02 eV (1.2%), where the percentages are of those energies' mean size.", "method": "Plane-wave PAW DFT. rev-vdW-DF2 made the structures and vibrations, from starts that learned potentials proposed, and r²SCAN+rVV10, optB88-vdW and RPBE are single points on those structures. optB88-vdW is close kin to rev-vdW-DF2, so their agreement shows little, and RPBE has no dispersion, so it binds large fragments too weakly. A star marks what is adsorbed. Each fragment is alone in its cell on a clean face, where a film that grows is crowded and rough. Energies are electronic, with no zero-point energy unless they say so. The slab is Ir72, with its lowest 36 atoms held, in a cell of 1.09 nm² by 25 Å, with a dipole correction. Its k-mesh is 2×2 shifted for structures and 3×3 shifted for energies, which are extrapolated from a Gaussian smearing of 0.2 eV. Each energy had a search for lower electronic states. rev-vdW-DF2's also tested for a magnet, and the other methods have spin only where it found one. Free molecules and solids were relaxed in rev-vdW-DF2 too, in cells and meshes of their own, and each method has one cutoff for them and the slab. Atoms count as bonded within 1.22 times the sum of their covalent radii plus 0.1 Å, and hollows of different stacking aren't told apart. Wavenumbers are with the slab held still, so by the reduced mass the stretch of a bond to one of its atoms is too low, by up to about half where that atom is much the lighter.", "search": "The learned potential PET-MAD relaxed 112 starts, which were made by docking it at random sites. It then tried 96 changes to the lowest. Another learned potential relaxed 144 more starts. DFT relaxed 5 of the proposed structures.", "known_errors": ["Against 9 binding energies of H, O and small molecules on Ru, Rh and Ir, derived from measurements, the mean absolute error was 0.33 eV (29% of the mean size) in rev-vdW-DF2, 0.49 (43%) in r²SCAN+rVV10, 0.33 (29%) in optB88-vdW and 0.29 (25%) in RPBE. In rev-vdW-DF2, all of them were too strong. RPBE's error is mostly that of NH₃ and two alkanes, which it binds too weakly or not at all. In rev-vdW-DF2, 7 differences between them of over 0.2 eV (0.61 on average) were 25% off, and 100% had the right sign. So rev-vdW-DF2 missed our pass mark (0.2 eV and 25%, with differences under 50% off and 85% right in sign). Trends between faces are barely tested. No measured case had a halogen, a precursor or a large ligand, or was on Mo or a compound.", "A random 75 early fragments were searched again, about three times as hard and from another seed. In rev-vdW-DF2 that found a state over 0.1 eV lower (3% of a mean formation energy) in 6 of them, by at most 0.8 eV. The larger ones among them had had about 50 to 65 starts on PET-MAD, where later ones have 112."], "first_starts_that_became_something_else_on_PET-MAD": {"cyclo[C(CH2)CCHCHCH]* + H*": 10, "cyclo[C(CH2)CHCCHCH]* + H*": 2, "[CH]1[CH][CH]2[CH][C]1[CH2]2*": 1}, "adsorption_energy_eV": {"reaction": "cyclo[C(CH2)CHCHCHCH](g) → cyclo[C(CH2)CHCHCHCH]*", "rev-vdW-DF2": -4.04, "r²SCAN+rVV10": -4.59, "optB88-vdW": -3.85, "RPBE": -2.47, "range": "2.12 eV, 57% of their mean size (0.74 eV without RPBE)", "signs": "agree"}, "formation_energy_eV": {"reaction": "6 CH4(g) → cyclo[C(CH2)CHCHCHCH]* + 9 H2(g)", "rev-vdW-DF2": 3.79, "r²SCAN+rVV10": 4.25, "optB88-vdW": 3.92, "RPBE": 5.97, "range": "2.18 eV, 49% of their mean size (0.46 eV without RPBE)", "signs": "agree"}, "desorption": {"about": "Whole, by detailed balance with an ideal gas, assuming that every collision sticks with no barrier, on 15 sites a nm². It may react sooner. The adsorbate's atoms vibrate harmonically on a rigid slab, with imaginary modes and those under 50 cm⁻¹ raised to that, which understates the entropy of what is loosely bound.", "°C": [200, 300, 400], "rev-vdW-DF2_zero_point_change_on_adsorbing_eV": 0.04, "free_energy_of_adsorption_at_10_Pa_eV": {"rev-vdW-DF2": [-2.59, -2.3, -2.0], "r²SCAN+rVV10": [-3.14, -2.84, -2.55], "optB88-vdW": [-2.4, -2.1, -1.81], "RPBE": [-1.02, -0.72, -0.43]}, "log10_rate_constant_per_s": {"rev-vdW-DF2": [-23.7, -16.3, -11.1], "r²SCAN+rVV10": [-29.5, -21.1, -15.2], "optB88-vdW": [-21.6, -14.5, -9.6], "RPBE": [-6.9, -2.4, 0.7], "range": [22.6, 18.7, 15.9], "range_without_RPBE": [7.9, 6.6, 5.6]}}, "in_rev-vdW-DF2": {"bonded": "C to 1 Ir (×5)", "bonds_to_the_slab_Å": {"C1–Ir(s)": [2.23], "C5–Ir(s)": [2.12], "C7–Ir(s)": [2.21], "C9–Ir(s)": [2.2], "C11–Ir(s)": [2.12]}, "own_bonds_Å": {"C1–C4": 1.42, "C4–C5": 1.48, "C5–C7": 1.45, "C7–C9": 1.48, "C4–C11": 1.48, "C9–C11": 1.45}, "bader_charge_e": -0.1, "bader_charges_e": {"C1": -0.09, "C4": -0.04, "C5": -0.11, "C7": -0.08, "C9": -0.08, "C11": -0.11}, "work_function_eV": {"clean": 5.53, "with_it": 4.58}, "d_band_centre_of_the_bonded_atoms_when_clean_eV": -2.03, "largest_move_of_a_slab_atom_Å": 0.14, "wavenumbers_cm-1": "86 127 137 318 333 336 430 432 592 626 651 759 769 782 790 802 857 887 933 939 943 996 1032 1198 1231 1257 1285 1347 1375 1458 3016 3091 3093 3101 3109 3119", "poses_and_their_eV_above_it_on_the_structures_mesh": [["C to 1 Ir (×5)", 0.0], ["C to 1 Ir (×5)", 0.11], ["C to 1 Ir (×6)", 0.16], ["C to 1 Ir (×5)", 0.18]], "structure_Å": "C1 0.00 0.00 1.51; H2 0.35 -1.02 1.67; H3 -1.07 0.14 1.67; C4 0.87 1.07 1.85; C5 0.49 2.48 2.03; H6 -0.47 2.77 2.45; C7 1.71 3.26 2.07; H8 1.79 4.28 2.45; C9 2.86 2.32 2.07; H10 3.84 2.60 2.45; C11 2.33 0.98 2.03; H12 2.81 0.09 2.45; Ir(s) 0.45 0.55 -0.60; Ir(s) 0.80 3.21 0.06; Ir(s) 2.98 1.43 0.06"}, "run_times": ["a search for a fragment's poses with the learned potential PET-MAD (84 atoms): 510 s on 16 vCPUs (Intel Xeon).", "relaxations with a learned potential, and not DFT (84 atoms): 29 s on one shared H100.", "rev-vdW-DF2 relaxation of a slab, 6 runs (72 to 84 atoms): 37 to 365 s each on 16 vCPUs (AMD EPYC, Intel Xeon).", "rev-vdW-DF2 single point on a slab, with a search for lower electronic states, 3 runs (72 to 84 atoms): 23 to 547 s each on 16 vCPUs (AMD EPYC).", "r²SCAN+rVV10 single point on a slab, with a search for lower electronic states, 2 runs (72 to 84 atoms): 120 to 541 s each on 16 vCPUs (AMD EPYC, Intel Xeon).", "optB88-vdW single point on a slab, with a search for lower electronic states, 2 runs (72 to 84 atoms): 48 to 107 s each on 16 vCPUs (AMD EPYC, Intel Xeon).", "RPBE single point on a slab, with a search for lower electronic states, 2 runs (72 to 84 atoms): 37 to 47 s each on 16 vCPUs (AMD EPYC).", "rev-vdW-DF2 force constants of an adsorbate by finite differences in the DFT code, 2 runs (84 atoms): 836 to 2,236 s each on 16 vCPUs (Intel Xeon)."]}